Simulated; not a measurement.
{"formula": "Ta", "space_group": "Im-3m", "property": "relaxed structure and ground state", "method": {"name": "optB88-vdW", "program": "VASP 6.6.1", "in_general": "The crystal is relaxed with density functional theory in VASP, a plane-wave PAW code, using optB88-vdW, a nonlocal van der Waals functional, with spin. DFT starts from a learned potential's guess (PET-MAD or PET-OMat) where that lies near the starting structure, and from the starting structure too where the guess goes far. A few collinear magnetic orders are tried wherever a moment survives, and the relaxation keeps the starting symmetry unless such an order lowers it. All this is at 0 K, for perfectly ordered crystals, without zero-point energy, spin–orbit coupling or a Hubbard U. VASP gives the energies, forces and stresses, and our own optimiser moves the atoms and the cell, with the stress corrected for the finite cutoff."}, "values": {"volume_Å3_per_atom": 18.11, "density_g_per_cm3": 16.59, "formation_energy_eV_per_atom": 0.0, "band_gap_eV": 0.0, "magnetic_order": "none"}, "structure": {"cell": {"a": 3.309}, "sites": [["Ta", "2a", 0, 0, 0]], "relaxed_in": "optB88-vdW", "starting_structure": "a measured one from the Crystallography Open Database", "before_relaxation": {"space_group": "Im-3m", "cell": {"a": 3.303}, "sites": [["Ta", "2a", 0, 0, 0]]}}, "measured": ["Measured at an unlisted temperature: a = 3.303 Å (Mueller, Scripta Metallurgica, 1977; COD 1541266). The relaxed volume is 0.6% larger."], "notes_on_the_results": {"notes": ["Relaxed Ta: space group Im-3m, 1 atom in the primitive cell, 18.11 Å³ per atom, 16.59 g/cm³", "Neighbours: Ta has 14 Ta (8 at 2.87 and 6 at 3.31 Å).", "Formation energy: 0.000 eV per atom, from bcc Ta (space group Im-3m).", "Magnetism: no moments. No lower state came from starting with parallel or opposed spins.", "Band gap (optB88-vdW): none, so it is a metal. The density of states at the Fermi level, averaged over about 0.1 eV, is 1.36 per eV per atom."]}, "run_times": {"this_calculation": ["VASP, optB88-vdW single point, 6 runs (light settings): from 8 s (1 atom, 13×13×13 k-mesh) to 29 s (2 atoms, 1,024 k-points, spin-polarised) on 16 vCPUs, summing to 91 s.", "The learned potential PET-OMat, finite-difference Hessian to precondition DFT's relaxation, 2 runs (1 atom): 10 s each on 4 vCPUs (AMD EPYC).", "VASP, optB88-vdW relaxation, 2 runs (1 atom, 3 steps): 31 s (14×14×14 k-mesh) and 43 s (19×19×19 k-mesh) on 16 vCPUs (AMD EPYC).", "VASP, optB88-vdW single point with band energies (1 atom, 14×14×14 k-mesh, bands at 198 k-points): 23 s on 16 vCPUs (Intel Xeon).", "Together these used 51 vCPU-minutes."]}}